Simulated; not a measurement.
{"formula": "La2TaON3", "space_group": "Immm", "property": "band gap", "method": {"name": "HSE06, without phonons or spin–orbit coupling, but for the values that name the coupling", "program": "dft", "known_error": "In our tests on 150 semiconductors to which it gave 1 to 4 eV, HSE06 missed the measured gap by 0.3 eV on average, and was up to about 1 eV too narrow in ionic ones."}, "notes": ["The change that spin–orbit coupling makes to the gap is from HSE06 made self-consistent with it.", "In our tests on 16 gaps under 4 eV, HSE06 with the coupling was 0.2 eV narrower than measured on average, and it can be 1 eV narrower in an ionic crystal."], "caution": "The crystal's structure or ground state is in some doubt; see the notes after the results.", "values": {"band_gap_eV": 1.26, "gap_type": "direct", "valence_top_at": "Γ", "conduction_bottom_at": "Γ", "least_direct_gap_eV": 1.26, "band_gap_with_spin_orbit_eV": 1.21, "least_direct_gap_with_spin_orbit_eV": 1.21}, "structure": {"cell": {"a": 3.986, "b": 4.062, "c": 12.843}, "sites": [["La", "4i", 0, 0, 0.3508], ["Ta", "2a", 0, 0, 0], ["O", "2b", 0, 0.5, 0.5], ["N", "2d", 0.5, 0, 0.5], ["N", "4i", 0, 0, 0.1649]], "relaxed_in": "r²SCAN", "starting_structure": "a calculated one from the Alexandria database"}, "ground_state": {"method": "r²SCAN", "program": "dft", "energy_above_hull_meV_per_atom": 88, "band_gap_eV": 0.67, "band_gap_with_spin_orbit_eV": 0.62, "magnetic_order": "none"}, "notes_on_the_results": {"notes": ["The remaining notes are on the crystal's structure and ground state.", "The crystal lies 88 meV per atom above another structure of this formula, one from our own calculations in space group I4mm."]}, "run_times": {"this_property": ["HSE06 single point with band energies (7 atoms, 147 k-points, bands at 6 k-points): 9 s on 16 vCPUs (AMD EPYC).", "HSE06 single point (7 atoms, 48 k-points): 5 s on 16 vCPUs (AMD EPYC).", "HSE06+SOC single point (7 atoms, 48 k-points): 16 s on 16 vCPUs (AMD EPYC).", "Together these used 8.0 vCPU-minutes."]}}